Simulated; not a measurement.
{"formula": "Nb3Rh3Pd2", "space_group": "Immm", "property": "plasma frequency and Fermi velocity", "method": {"name": "r²SCAN", "program": "The DFT code and BoltzTraP2 26.3.1", "known_error": "In our tests on 28 metals, its plasma frequencies missed the measured ones by 13% in the median and were mostly too high, most of all in the magnets Fe and FeSn, at 1.7 and 2.6 times the measured."}, "notes": ["BoltzTraP2 interpolated the bands from 1972 irreducible k-points. The sums over the Fermi surface are at 300 K, without spin–orbit coupling. The plasma frequency is Drude's, unscreened. All electrons are taken to have one mean free path λ, which isn't calculated. Correlations that make electrons heavier are left out."], "values": {"plasma_frequency_eV": 4.66, "rms_fermi_velocity_1e5_m_per_s": 4.29, "resistivity_times_mean_free_path_1e-16_ohm_m2": 10.6, "lowest_plasma_frequency_eV": 3.11, "highest_plasma_frequency_eV": 5.31, "resistivity_times_mean_free_path_along_best_axis_1e-16_ohm_m2": 8.45, "resistivity_times_mean_free_path_along_worst_axis_1e-16_ohm_m2": 21.8}, "structure": {"cell": {"a": 3.843, "b": 3.919, "c": 16.311}, "sites": [["Nb", "2a", 0, 0, 0], ["Nb", "4j", 0.5, 0, 0.3724], ["Rh", "2c", 0.5, 0.5, 0], ["Rh", "4j", 0.5, 0, 0.1234], ["Pd", "4i", 0, 0, 0.2507]], "relaxed_in": "r²SCAN", "starting_structure": "a calculated one from the Alexandria database"}, "ground_state": {"method": "r²SCAN", "program": "dft", "energy_above_hull_meV_per_atom": 51, "magnetic_order": "none"}, "notes_on_the_results": {"notes": ["The plasma frequency is 5.31 eV along a, 5.22 along b and 3.11 along c, with a root mean square of 4.66. On their own k-mesh, these sums have 0.70 states per eV and atom at the Fermi level.", "The resistivity times λ is 8.45 × 10⁻¹⁶ Ω m² along a, 8.48 along b and 21.8 along c, with a harmonic mean of 10.6."]}, "run_times": {"this_property": ["r²SCAN single point with band energies (8 atoms, 392 k-points, bands at 110 k-points): 20 s on 4 vCPUs (Intel Xeon).", "r²SCAN single point with band energies, 7 runs (8 atoms, 392 k-points): from 12 s (bands at 278 k-points) to 23 s (bands at 986 k-points) on 16 vCPUs (AMD EPYC), summing to 2.0 min.", "BoltzTraP2, band interpolation and Boltzmann transport, 4 runs (8 atoms, 8 bands): from 5 s (110 irreducible k-points) to 25 s (1,972 irreducible k-points) on 4 vCPUs (AMD EPYC), summing to 43 s.", "Together these used 36 vCPU-minutes."]}}